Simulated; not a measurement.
{"formula": "Ca4Al6O12(SO4)", "space_group": "I-43m", "property": "refractive index and optical absorption", "method": {"name": "r²SCAN by independent particles, moved to HSE06's gap, without excitons, local fields, phonons or spin–orbit coupling", "program": "dft", "known_error": "In our tests on 54 crystals with direct gaps over 1.2 eV, it missed the refractive index measured below the gap by 3% on average, while Abbe numbers were about a quarter too high, and absorption near the edge was often only half the measured."}, "notes": ["The onsets share the error of HSE06's gap. In our tests on 19 crystals other than halides to which it gave over 6 eV, HSE06 missed the measured gap, mostly an edge of absorption, by 0.65 eV on average, and was usually too narrow.", "The remaining notes are on the crystal's structure and ground state.", "The gap in r²SCAN is typically 20 to 30% too narrow, by our tests."], "structure": {"cell": {"a": 9.083}, "sites": [["Ca", "8c", 0.1873, 0.1873, 0.1873], ["Al", "12d", 0.25, 0.5, 0], ["S", "2a", 0, 0, 0], ["O", "8c", 0.4058, 0.4058, 0.4058], ["O", "24g", 0.1463, 0.1463, 0.4289]], "relaxed_in": "r²SCAN", "starting_structure": "a calculated one from the Materials Project"}, "values": {"refractive_index_at_long_wavelengths": 1.59, "electronic_permittivity": 2.52, "refractive_index_at_589_nm": 1.6, "abbe_number": 64, "onset_of_direct_absorption_at_1_per_μm_eV": 7.17, "onset_above_band_gap_eV": 0.71, "onset_of_direct_absorption_at_10_per_μm_eV": 7.77, "direct_absorption_at_589_nm_per_μm": 0, "efficiency_of_an_ideal_solar_cell_0.5_μm_thick_by_direct_absorption_percent": 0.0}, "measured": ["Measured on Ca4Al6O12(SO4) (cubic, distorted sodalite type, I4132): refractive index 1.569 (at 589 nm)."], "ground_state": {"method": "r²SCAN", "program": "dft", "energy_above_hull_meV_per_atom": 37, "magnetic_order": "none"}, "notes_on_the_results": {"notes": ["Every transition is moved up by 1.06 eV, which makes the least direct gap 6.56 eV, as in HSE06. The band gap in HSE06 is 6.47 eV, and without phonons nothing is absorbed between the two.", "The transition across r²SCAN's least direct gap, at Γ, is forbidden or nearly so: its Kane energy 2|p|²/m is under 0.01 eV. The first transition at that point whose mean Kane energy is 1 eV or more lies 0.60 eV higher.", "Direct absorption that is under 1 per μm, but can still matter in a thick piece, begins at the least direct gap of 6.56 eV.", "Up to 14 eV, the mean ε₂, smoothed by 0.1 eV, has peaks of 3.9 at 10.1 eV and 3.4 at 12.0 eV.", "The remaining notes are on the crystal's structure and ground state.", "Another structure of this formula, one from the Materials Project in space group Aem2, lies 28 meV per atom below the crystal."]}, "run_times": {"this_property": ["HSE06 single point with band energies (27 atoms, 3×3×3 k-mesh, bands at 3 k-points): 38 s on 16 vCPUs (AMD EPYC).", "r²SCAN single point with independent-particle optics, 2 runs (27 atoms, 4×4×4 k-mesh): 25 s (1 k-point for the optics, 76 empty bands) and 4.9 min (106 empty bands, k·p interpolation between the k-points) on 4 vCPUs (AMD EPYC).", "Together these used 31 vCPU-minutes."]}}